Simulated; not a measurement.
{"formula": "C26H24N2O4", "space_group": "P-1", "property": "effective masses", "method": {"name": "r²SCAN+rVV10 without spin–orbit coupling or phonons, as the bare bands' conductivity masses, averaged over each edge's carriers at 300 K", "program": "The DFT code and BoltzTraP2 26.3.1"}, "notes": ["A carrier's mass is the harmonic mean over directions.", "The distance to the next band is the least at one k-point, among the states within 0.1 eV of the edge.", "Coordinates of k are in the reciprocal axes of the conventional cell.", "The remaining notes are on the crystal's structure and ground state.", "In a crystal of molecules, the gap in r²SCAN+rVV10 was typically 35 to 45% narrower than by G₀W₀ in our tests."], "values": {"electron_mass_mₑ": 3.8, "electron_masses_by_direction_mₑ": {"at 13° from [11−1]": 2.3, "at 28° from a": 4.4, "at 25° from [1−1−1]": 7.6}, "electron_density_of_states_mass_mₑ": 3.8, "effective_density_of_conduction_states_at_300_K_per_cm3": 1.9e+20, "conduction_bottom_at": "Γ", "distance_to_the_next_conduction_band_eV": 0.03, "hole_mass_mₑ": 4.5, "hole_masses_by_direction_mₑ": {"at 2° from [1−11]": 2.2, "at 8° from [110]": 7.3, "at 23° from [1−1−1]": 13}, "hole_density_of_states_mass_mₑ": 4.7, "effective_density_of_valence_states_at_300_K_per_cm3": 2.5e+20, "valence_top_at": "zone-boundary point k = (0.5, 0, 0.5)", "distance_to_the_next_valence_band_eV": 0.07}, "structure": {"cell": {"a": 6.322, "b": 6.774, "c": 12.26, "alpha": 77.47, "beta": 81.33, "gamma": 80.06}, "sites": [["C", "2i", 0.0335, 0.0805, 0.3364], ["C", "2i", 0.0385, 0.2373, 0.3919], ["C", "2i", 0.1517, 0.6713, 0.5545], ["C", "2i", 0.1634, 0.9837, 0.667], ["C", "2i", 0.1708, 0.146, 0.7304], ["C", "2i", 0.1952, 0.5742, 0.8802], ["C", "2i", 0.1963, 0.7315, 0.9354], ["C", "2i", 0.347, 0.7375, 0.556], ["C", "2i", 0.3529, 0.8926, 0.6126], ["C", "2i", 0.3897, 0.972, 0.998], ["C", "2i", 0.3907, 0.8013, 0.9377], ["C", "2i", 0.4234, 0.2945, 0.117], ["C", "2i", 0.4373, 0.4532, 0.1693], ["H", "2i", 0.0482, 0.5153, 0.8758], ["H", "2i", 0.0477, 0.7999, 0.9777], ["H", "2i", 0.1476, 0.5496, 0.5106], ["H", "2i", 0.1804, 0.0055, 0.2958], ["H", "2i", 0.1911, 0.288, 0.3942], ["H", "2i", 0.2671, 0.2482, 0.119], ["H", "2i", 0.2868, 0.106, 0.9563], ["H", "2i", 0.2939, 0.534, 0.2099], ["H", "2i", 0.3069, 0.9294, 0.0832], ["H", "2i", 0.3606, 0.3192, 0.7651], ["H", "2i", 0.4939, 0.6703, 0.5116], ["H", "2i", 0.5037, 0.9455, 0.615], ["O", "2i", 0.013, 0.2157, 0.7894], ["O", "2i", 0.3624, 0.2044, 0.7183], ["N", "2i", 0.3754, 0.4823, 0.8291]], "relaxed_in": "r²SCAN+rVV10", "starting_structure": "a measured one from the Crystallography Open Database"}, "ground_state": {"method": "r²SCAN+rVV10", "program": "dft", "energy_above_hull_meV_per_atom": 166, "magnetic_order": "none"}, "notes_on_the_results": {"notes": ["The remaining notes are on the crystal's structure and ground state.", "Its volume ends 5% smaller than in the measured structure from which it began. The calculation leaves out thermal and zero-point expansion."], "on_the_method": {"known_error": "We have no test on crystals of molecules or on bands as narrow as its electrons' and holes', whose masses depend strongly on the functional, and whose real carriers often hop as small polarons."}}, "run_times": {"this_property": ["r²SCAN+rVV10 single point with band energies, 5 runs (56 atoms, 24 k-points): from 13 s (bands at 232 k-points) to 67 s (bands at 300 k-points) on 16 vCPUs, summing to 3.1 min.", "BoltzTraP2, band interpolation and Boltzmann transport (56 atoms, 9 bands, 553 irreducible k-points): 6 s on 4 vCPUs (Intel Xeon).", "Together these used 51 vCPU-minutes."]}}